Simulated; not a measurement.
{"material": "amorphous Si₀.₈Ti₀.₂O₂ on GaN", "family": "amorphous insulators on GaN and silicon carbide", "design": {"channel": "GaN", "host": "Si", "guest": "Ti", "share": 0.2, "nitrogen": 0}, "what": "one periodic stack of amorphous Si₀.₈Ti₀.₂O₂ and GaN(0001), with two interfaces", "formula": "Ga120Ti8H18N120O89Si32", "method": "Quenched from the melt with the learned potential PET-MAD, and partly relaxed in r²SCAN with the channel's inner planes held. The barriers use this stack's line-up, HSE06 edges for the channel, and dielectric-dependent PBE0 edges for the vibrating glass. The channel is two mirrored halves, whose backs are capped with hydrogen and face each other across a gap.", "check_against_measurements": {"summary": "Barriers for holes were compared with 18 photoemission values from three groups, mostly of simple oxides on GaN. A change of insulator within one group's values was 0.63 eV off, against 1.03 eV for predicting no change, but among the metal oxides alone it was hardly better than predicting no change. Barriers for electrons failed the same check (1.6 eV off, no better than no change), and oxynitrides, the interface's own dipole and the other properties are unchecked.", "properties": {"barrier for holes": {"bar": "missed, with an error in a change of 0.63 eV, where 0.5 was allowed and predicting no change gives 1.03", "least_change_taken_as_resolved": "0.65 eV"}}, "failed": {"barrier for electrons": "an error in a change of 1.63 eV, against a bar of 0.50 and 1.60 for predicting no change"}}, "known_limit": "Against 12 measured cases on GaN and SiC, ten of this method's conduction edges were within about 0.8 eV, as often high as low. MgO's was about 3 eV too low, and that of an oxide of Al and Ti 1.5 eV too high. So a change in the barrier for electrons between insulators was no better than predicting none.", "caveats": ["By our own rule, a cell is partly crystallised if its cations' strongest Bragg peak is over half a perfect crystal's. Glassy ones have 0.15 to 0.4 of it, and some lie between.", "The hybrid's gaps of these glasses can miss those of real films by about 2 eV either way. Silica's is 9.9 eV against a measured 8.9 (Afanas'ev and Stesmans, 2000), and MgO's barriers on GaN are 2.3 eV for holes and 0.1 for electrons, against a measured 1.2 and 2.8 (Supardan and colleagues, 2019)."], "against_photoemission": "This very pair wasn't compared. In the check's SiO₂ on GaN, the barrier for holes is within 0.1 eV of the median of 2 series of measurements (whose values span 1.2 eV). This design may miss by another amount.", "quench_ps": 13.8, "partly_crystallised": false, "strongest_bragg_peak_of_the_cations": 0.204, "barriers_ev": {"electrons": 2.825, "holes": 1.776}, "r2scan_gap_at_one_k_point_ev": 2.027, "largest_force_left_ev_angstrom": 0.117, "structure_from_learned_potential": {"lattice_angstrom": [[9.567, 5.524, 0.0], [-9.567, 5.524, 0.0], [0.0, 0.0, 47.861]], "sites_fractional": [["Ga", 0.9897, 0.4909, 0.5892], ["Ga", 0.1605, 0.8281, 0.5801], ["Ga", 0.0, 0.0059, 0.5838], ["Ga", 0.1676, 0.3362, 0.586], ["Ga", 0.3301, 0.6674, 0.587], ["Ga", 0.3308, 0.1654, 0.586], ["Ga", 0.5027, 0.5045, 0.5886], ["Ga", 0.6711, 0.8351, 0.5861], ["Ga", 0.4966, 0.9966, 0.5808], ["Ga", 0.6647, 0.3354, 0.5808], ["Ga", 0.8338, 0.6673, 0.5889], ["Ga", 0.8386, 0.1662, 0.5881], ["N", 0.1573, 0.6593, 0.5733], ["N", 0.3296, 0.9944, 0.5715], ["N", 0.1724, 0.1712, 0.5714], ["N", 0.3366, 0.5045, 0.574], ["N", 0.4999, 0.8323, 0.5727], ["N", 0.4975, 0.3339, 0.573], ["N", 0.6698, 0.6666, 0.5734], ["N", 0.8299, 0.0012, 0.5711], ["N", 0.666, 0.166, 0.5749], ["N", 0.8306, 0.5007, 0.5725], ["N", 0.9978, 0.8351, 0.5727], ["N", 0.9984, 0.3351, 0.5725], ["Ga", 0.1651, 0.6634, 0.5319], ["Ga", 0.3327, 0.0004, 0.5304], ["Ga", 0.1674, 0.1679, 0.5315], ["Ga", 0.334, 0.5, 0.5328], ["Ga", 0.5004, 0.8314, 0.5316], ["Ga", 0.4985, 0.3343, 0.5318], ["Ga", 0.6673, 0.6662, 0.5328], ["Ga", 0.8323, 0.0002, 0.5315], ["Ga", 0.6689, 0.167, 0.5314], ["Ga", 0.8352, 0.5022, 0.5318], ["Ga", 0.9976, 0.8333, 0.5314], ["Ga", 1.0, 0.3339, 0.5324], ["N", 0.0, 0.5, 0.5186], ["N", 0.1667, 0.8333, 0.5186], ["N", 0.0, 0.0, 0.5186], ["N", 0.1667, 0.3333, 0.5186], ["N", 0.3333, 0.6667, 0.5186], ["N", 0.3333, 0.1667, 0.5186], ["N", 0.5, 0.5, 0.5186], ["N", 0.6667, 0.8333, 0.5186], ["N", 0.5, 0.0, 0.5186], ["N", 0.6667, 0.3333, 0.5186], ["N", 0.8333, 0.6667, 0.5186], ["N", 0.8333, 0.1667, 0.5186], ["Ga", 0.0, 0.5, 0.4777], ["Ga", 0.1667, 0.8333, 0.4777], ["Ga", 0.0, 0.0, 0.4777], ["Ga", 0.1667, 0.3333, 0.4777], ["Ga", 0.3333, 0.6667, 0.4777], ["Ga", 0.3333, 0.1667, 0.4777], ["Ga", 0.5, 0.5, 0.4777], ["Ga", 0.6667, 0.8333, 0.4777], ["Ga", 0.5, 0.0, 0.4777], ["Ga", 0.6667, 0.3333, 0.4777], ["Ga", 0.8333, 0.6667, 0.4777], ["Ga", 0.8333, 0.1667, 0.4777], ["N", 0.1667, 0.6667, 0.4643], ["N", 0.3333, 1.0, 0.4643], ["N", 0.1667, 0.1667, 0.4643], ["N", 0.3333, 0.5, 0.4643], ["N", 0.5, 0.8333, 0.4643], ["N", 0.5, 0.3333, 0.4643], ["N", 0.6667, 0.6667, 0.4643], ["N", 0.8333, 1.0, 0.4643], ["N", 0.6667, 0.1667, 0.4643], ["N", 0.8333, 0.5, 0.4643], ["N", 0.0, 0.8333, 0.4643], ["N", 1.0, 0.3333, 0.4643], ["Ga", 0.1667, 0.6667, 0.4234], ["Ga", 0.3333, 1.0, 0.4234], ["Ga", 0.1667, 0.1667, 0.4234], ["Ga", 0.3333, 0.5, 0.4234], ["Ga", 0.5, 0.8333, 0.4234], ["Ga", 0.5, 0.3333, 0.4234], ["Ga", 0.6667, 0.6667, 0.4234], ["Ga", 0.8333, 1.0, 0.4234], ["Ga", 0.6667, 0.1667, 0.4234], ["Ga", 0.8333, 0.5, 0.4234], ["Ga", 0.0, 0.8333, 0.4234], ["Ga", 1.0, 0.3333, 0.4234], ["N", 0.0, 0.5, 0.4101], ["N", 0.1667, 0.8333, 0.4101], ["N", 0.0, 0.0, 0.4101], ["N", 0.1667, 0.3333, 0.4101], ["N", 0.3333, 0.6667, 0.4101], ["N", 0.3333, 0.1667, 0.4101], ["N", 0.5, 0.5, 0.4101], ["N", 0.6667, 0.8333, 0.4101], ["N", 0.5, 0.0, 0.4101], ["N", 0.6667, 0.3333, 0.4101], ["N", 0.8333, 0.6667, 0.4101], ["N", 0.8333, 0.1667, 0.4101], ["Ga", 0.0, 0.5, 0.3692], ["Ga", 0.1667, 0.8333, 0.3692], ["Ga", 0.0, 0.0, 0.3692], ["Ga", 0.1667, 0.3333, 0.3692], ["Ga", 0.3333, 0.6667, 0.3692], ["Ga", 0.3333, 0.1667, 0.3692], ["Ga", 0.5, 0.5, 0.3692], ["Ga", 0.6667, 0.8333, 0.3692], ["Ga", 0.5, 0.0, 0.3692], ["Ga", 0.6667, 0.3333, 0.3692], ["Ga", 0.8333, 0.6667, 0.3692], ["Ga", 0.8333, 0.1667, 0.3692], ["N", 0.1667, 0.6667, 0.3558], ["N", 0.3333, 1.0, 0.3558], ["N", 0.1667, 0.1667, 0.3558], ["N", 0.3333, 0.5, 0.3558], ["N", 0.5, 0.8333, 0.3558], ["N", 0.5, 0.3333, 0.3558], ["N", 0.6667, 0.6667, 0.3558], ["N", 0.8333, 1.0, 0.3558], ["N", 0.6667, 0.1667, 0.3558], ["N", 0.8333, 0.5, 0.3558], ["N", 0.0, 0.8333, 0.3558], ["N", 1.0, 0.3333, 0.3558], ["H", 0.3333, 1.0, 0.3345], ["H", 0.1667, 0.1667, 0.3345], ["H", 0.3333, 0.5, 0.3345], ["H", 0.5, 0.8333, 0.3345], ["H", 0.6667, 0.6667, 0.3345], ["H", 0.6667, 0.1667, 0.3345], ["H", 0.8333, 0.5, 0.3345], ["H", 0.0, 0.8333, 0.3345], ["H", 1.0, 0.3333, 0.3345], ["Ga", 0.997, 0.5029, 0.9975], ["Ga", 0.1602, 0.8321, 1.0], ["Ga", 0.0029, 0.0111, 0.9986], ["Ga", 0.1615, 0.332, 0.0015], ["Ga", 0.3292, 0.6657, 0.0027], ["Ga", 0.3412, 0.1702, 0.9978], ["Ga", 0.4979, 0.4986, 0.0036], ["Ga", 0.6625, 0.8321, 0.0038], ["Ga", 0.5082, 0.0032, 0.9995], ["Ga", 0.6724, 0.3399, 0.998], ["Ga", 0.8332, 0.6709, 0.0017], ["Ga", 0.8487, 0.1718, 1.0], ["N", 0.1619, 0.667, 0.0132], ["N", 0.3362, 0.9996, 0.0113], ["N", 0.1746, 0.1702, 0.013], ["N", 0.3315, 0.498, 0.0149], ["N", 0.4965, 0.833, 0.0146], ["N", 0.5047, 0.335, 0.0132], ["N", 0.6625, 0.6663, 0.0153], ["N", 0.8304, 0.9974, 0.0138], ["N", 0.6762, 0.173, 0.012], ["N", 0.8353, 0.5056, 0.0135], ["N", 0.9973, 0.8409, 0.0139], ["N", 0.0029, 0.3431, 0.0144], ["Ga", 0.1644, 0.6659, 0.054], ["Ga", 0.3336, 0.9999, 0.0532], ["Ga", 0.1682, 0.1668, 0.0538], ["Ga", 0.3327, 0.4993, 0.0551], ["Ga", 0.4992, 0.8336, 0.055], ["Ga", 0.5009, 0.3326, 0.0541], ["Ga", 0.6666, 0.6665, 0.0554], ["Ga", 0.8342, 0.0004, 0.0545], ["Ga", 0.6687, 0.1683, 0.0533], ["Ga", 0.834, 0.5002, 0.0538], ["Ga", 0.9996, 0.8348, 0.0541], ["Ga", 0.0003, 0.3354, 0.0545], ["N", 0.0, 0.5, 0.0676], ["N", 0.1667, 0.8333, 0.0676], ["N", 0.0, 0.0, 0.0676], ["N", 0.1667, 0.3333, 0.0676], ["N", 0.3333, 0.6667, 0.0676], ["N", 0.3333, 0.1667, 0.0676], ["N", 0.5, 0.5, 0.0676], ["N", 0.6667, 0.8333, 0.0676], ["N", 0.5, 0.0, 0.0676], ["N", 0.6667, 0.3333, 0.0676], ["N", 0.8333, 0.6667, 0.0676], ["N", 0.8333, 0.1667, 0.0676], ["Ga", 0.0, 0.5, 0.1085], ["Ga", 0.1667, 0.8333, 0.1085], ["Ga", 0.0, 0.0, 0.1085], ["Ga", 0.1667, 0.3333, 0.1085], ["Ga", 0.3333, 0.6667, 0.1085], ["Ga", 0.3333, 0.1667, 0.1085], ["Ga", 0.5, 0.5, 0.1085], ["Ga", 0.6667, 0.8333, 0.1085], ["Ga", 0.5, 0.0, 0.1085], ["Ga", 0.6667, 0.3333, 0.1085], ["Ga", 0.8333, 0.6667, 0.1085], ["Ga", 0.8333, 0.1667, 0.1085], ["N", 0.1667, 0.6667, 0.1219], ["N", 0.3333, 1.0, 0.1219], ["N", 0.1667, 0.1667, 0.1219], ["N", 0.3333, 0.5, 0.1219], ["N", 0.5, 0.8333, 0.1219], ["N", 0.5, 0.3333, 0.1219], ["N", 0.6667, 0.6667, 0.1219], ["N", 0.8333, 1.0, 0.1219], ["N", 0.6667, 0.1667, 0.1219], ["N", 0.8333, 0.5, 0.1219], ["N", 0.0, 0.8333, 0.1219], ["N", 1.0, 0.3333, 0.1219], ["Ga", 0.1667, 0.6667, 0.1628], ["Ga", 0.3333, 1.0, 0.1628], ["Ga", 0.1667, 0.1667, 0.1628], ["Ga", 0.3333, 0.5, 0.1628], ["Ga", 0.5, 0.8333, 0.1628], ["Ga", 0.5, 0.3333, 0.1628], ["Ga", 0.6667, 0.6667, 0.1628], ["Ga", 0.8333, 1.0, 0.1628], ["Ga", 0.6667, 0.1667, 0.1628], ["Ga", 0.8333, 0.5, 0.1628], ["Ga", 0.0, 0.8333, 0.1628], ["Ga", 1.0, 0.3333, 0.1628], ["N", 0.0, 0.5, 0.1762], ["N", 0.1667, 0.8333, 0.1762], ["N", 0.0, 0.0, 0.1762], ["N", 0.1667, 0.3333, 0.1762], ["N", 0.3333, 0.6667, 0.1762], ["N", 0.3333, 0.1667, 0.1762], ["N", 0.5, 0.5, 0.1762], ["N", 0.6667, 0.8333, 0.1762], ["N", 0.5, 0.0, 0.1762], ["N", 0.6667, 0.3333, 0.1762], ["N", 0.8333, 0.6667, 0.1762], ["N", 0.8333, 0.1667, 0.1762], ["Ga", 0.0, 0.5, 0.2171], ["Ga", 0.1667, 0.8333, 0.2171], ["Ga", 0.0, 0.0, 0.2171], ["Ga", 0.1667, 0.3333, 0.2171], ["Ga", 0.3333, 0.6667, 0.2171], ["Ga", 0.3333, 0.1667, 0.2171], ["Ga", 0.5, 0.5, 0.2171], ["Ga", 0.6667, 0.8333, 0.2171], ["Ga", 0.5, 0.0, 0.2171], ["Ga", 0.6667, 0.3333, 0.2171], ["Ga", 0.8333, 0.6667, 0.2171], ["Ga", 0.8333, 0.1667, 0.2171], ["N", 0.1667, 0.6667, 0.2304], ["N", 0.3333, 1.0, 0.2304], ["N", 0.1667, 0.1667, 0.2304], ["N", 0.3333, 0.5, 0.2304], ["N", 0.5, 0.8333, 0.2304], ["N", 0.5, 0.3333, 0.2304], ["N", 0.6667, 0.6667, 0.2304], ["N", 0.8333, 1.0, 0.2304], ["N", 0.6667, 0.1667, 0.2304], ["N", 0.8333, 0.5, 0.2304], ["N", 0.0, 0.8333, 0.2304], ["N", 1.0, 0.3333, 0.2304], ["H", 0.3333, 1.0, 0.2517], ["H", 0.1667, 0.1667, 0.2517], ["H", 0.3333, 0.5, 0.2517], ["H", 0.5, 0.8333, 0.2517], ["H", 0.6667, 0.6667, 0.2517], ["H", 0.6667, 0.1667, 0.2517], ["H", 0.8333, 0.5, 0.2517], ["H", 0.0, 0.8333, 0.2517], ["H", 1.0, 0.3333, 0.2517], ["O", 0.5056, 0.6946, 0.8767], ["Si", 0.3056, 0.5548, 0.6879], ["Si", 0.5056, 0.2506, 0.6856], ["O", 0.3225, 0.7048, 0.6228], ["Si", 0.9418, 0.5994, 0.6447], ["Si", 0.3305, 0.1537, 0.9299], ["O", 0.1415, 0.4426, 0.6853], ["O", 0.5651, 0.7833, 0.7451], ["O", 0.7964, 0.8925, 0.8761], ["Si", 0.8442, 0.1579, 0.912], ["Ti", 0.9241, 0.1324, 0.8481], ["O", 0.9034, 0.7212, 0.7194], ["O", 0.7945, 0.2569, 0.9257], ["O", 0.0028, 0.0497, 0.6192], ["O", 0.2428, 0.9835, 0.9277], ["O", 0.359, 0.3829, 0.8659], ["O", 0.6726, 0.9685, 0.6661], ["O", 0.5667, 0.4082, 0.6729], ["O", 0.4926, 0.5338, 0.9615], ["Si", 0.8216, 0.3997, 0.9412], ["Si", 0.0896, 0.1898, 0.946], ["O", 0.4836, 0.8142, 0.9231], ["Si", 0.289, 0.546, 0.8016], ["Si", 0.0271, 0.9952, 0.6688], ["O", 0.0913, 0.7921, 0.9643], ["O", 0.5296, 0.5149, 0.7437], ["O", 0.732, 0.4574, 0.7283], ["O", 0.2587, 0.3984, 0.8155], ["O", 0.749, 0.8105, 0.7803], ["O", 0.6805, 0.1788, 0.8175], ["Ti", 0.8359, 0.3447, 0.8259], ["O", 0.97, 0.2277, 0.7287], ["O", 0.6903, 0.7225, 0.8307], ["O", 0.0014, 0.2015, 0.9202], ["Si", 0.4034, 0.6881, 0.9016], ["O", 0.6341, 0.42, 0.8721], ["Si", 0.8333, 0.0747, 0.7318], ["O", 0.3175, 0.6349, 0.9653], ["O", 0.5711, 0.0006, 0.9642], ["O", 0.15, 0.547, 0.791], ["Si", 0.7067, 0.8448, 0.6556], ["O", 0.8638, 0.884, 0.6642], ["O", 0.0727, 0.9744, 0.7], ["O", 0.4291, 0.2064, 0.9024], ["Si", 0.2747, 0.754, 0.65], ["O", 0.6658, 0.6724, 0.918], ["O", 0.1053, 0.7603, 0.7838], ["Si", 0.6603, 0.884, 0.7703], ["O", 0.8567, 0.6604, 0.8738], ["O", 0.1301, 0.9644, 0.649], ["O", 0.3296, 0.7039, 0.6765], ["O", 0.4868, 0.2558, 0.7791], ["O", 0.5703, 0.9015, 0.7946], ["O", 0.6184, 0.685, 0.6683], ["O", 0.9711, 0.8468, 0.9193], ["Ti", 0.5641, 0.3719, 0.7465], ["Si", 0.3923, 0.1385, 0.8028], ["O", 0.9792, 0.1688, 0.9732], ["Si", 0.3338, 0.5147, 0.9508], ["O", 0.9683, 0.8574, 0.8091], ["O", 0.2268, 0.0465, 0.7941], ["O", 0.8295, 0.495, 0.914], ["Si", 0.0138, 0.1864, 0.6345], ["Si", 0.2231, 0.3551, 0.8484], ["O", 0.8808, 0.6783, 0.6253], ["O", 0.2828, 0.7111, 0.8878], ["O", 0.1486, 0.329, 0.6234], ["Si", 0.6077, 0.9134, 0.9433], ["O", 0.859, 0.4233, 0.8604], ["O", 0.8523, 0.2534, 0.6782], ["O", 0.8383, 0.1574, 0.8782], ["Si", 0.8152, 0.839, 0.8111], ["O", 0.3929, 0.1944, 0.9611], ["Si", 0.7975, 0.4958, 0.8809], ["O", 0.3744, 0.4802, 0.6705], ["Si", 0.868, 0.5659, 0.7097], ["Si", 0.0619, 0.6201, 0.8017], ["O", 0.9318, 0.4723, 0.6254], ["Si", 0.0907, 0.9001, 0.7854], ["Ti", 0.224, 0.6342, 0.8537], ["O", 0.8684, 0.1815, 0.6253], ["O", 0.2196, 0.208, 0.926], ["Ti", 0.6365, 0.8207, 0.8537], ["O", 0.9626, 0.4634, 0.9601], ["O", 0.1065, 0.1897, 0.8521], ["O", 0.1031, 0.6671, 0.8345], ["O", 0.6735, 0.8314, 0.6229], ["O", 0.3514, 0.1475, 0.6739], ["O", 0.3515, 0.5761, 0.7204], ["O", 0.5276, 0.4989, 0.6254], ["Si", 0.5268, 0.5202, 0.6587], ["O", 0.7792, 0.6598, 0.9651], ["O", 0.4249, 0.011, 0.8077], ["Ti", 0.8258, 0.771, 0.8965], ["O", 0.0656, 0.0219, 0.9598], ["O", 0.3537, 0.6627, 0.8269], ["O", 0.416, 0.2096, 0.8339], ["O", 0.041, 0.1505, 0.6663], ["O", 0.1636, 0.4529, 0.8609], ["O", 0.3902, 0.5809, 0.7759], ["Ti", 0.4552, 0.2922, 0.8684], ["Si", 0.9669, 0.8872, 0.725], ["O", 0.347, 0.9242, 0.6487], ["O", 0.1086, 0.6981, 0.651], ["O", 0.2106, 0.3596, 0.9618], ["O", 0.5926, 0.17, 0.6782], ["O", 0.9511, 0.2756, 0.8257], ["O", 0.5716, 0.9428, 0.8464], ["O", 0.6887, 0.3626, 0.9605], ["O", 0.7444, 0.0024, 0.9247], ["O", 0.3687, 0.1357, 0.6207], ["O", 0.8987, 0.4939, 0.8015], ["Si", 0.5652, 0.0111, 0.8166], ["O", 0.7039, 0.0704, 0.7148], ["Si", 0.0928, 0.902, 0.9426], ["Si", 0.7004, 0.1107, 0.6824], ["Si", 0.461, 0.6144, 0.7454], ["O", 0.0444, 0.9252, 0.755], ["O", 0.6482, 0.8072, 0.9626], ["O", 0.8268, 0.9816, 0.8245], ["Ti", 0.9826, 0.3601, 0.7036], ["Si", 0.2979, 0.0412, 0.6481], ["O", 0.9764, 0.5117, 0.7176], ["Si", 0.6527, 0.6635, 0.9511], ["O", 0.8549, 0.9428, 0.7243], ["O", 0.8625, 0.5592, 0.6751], ["O", 0.7734, 0.0449, 0.7632], ["O", 0.4778, 0.2518, 0.719], ["O", 0.3436, 0.5379, 0.9177]]}, "structure_after_r2scan": {"lattice_angstrom": [[9.567, 5.524, 0.0], [-9.567, 5.524, 0.0], [0.0, 0.0, 47.861]], "sites_fractional": [["Ga", 0.9888, 0.4895, 0.589], ["Ga", 0.161, 0.8281, 0.5805], ["Ga", 0.9997, 0.0039, 0.5835], ["Ga", 0.1681, 0.3348, 0.5863], ["Ga", 0.3299, 0.6649, 0.5872], ["Ga", 0.3296, 0.1633, 0.5861], ["Ga", 0.5027, 0.502, 0.5886], ["Ga", 0.6703, 0.8331, 0.5863], ["Ga", 0.4965, 0.9966, 0.5818], ["Ga", 0.6655, 0.3353, 0.5818], ["Ga", 0.8336, 0.6655, 0.5891], ["Ga", 0.8401, 0.165, 0.5887], ["N", 0.1581, 0.6591, 0.5736], ["N", 0.3301, 0.994, 0.5714], ["N", 0.1722, 0.1705, 0.5712], ["N", 0.337, 0.5027, 0.5739], ["N", 0.4991, 0.8317, 0.5732], ["N", 0.4973, 0.3314, 0.5731], ["N", 0.6694, 0.6651, 0.5735], ["N", 0.8299, 0.9998, 0.5713], ["N", 0.6673, 0.1657, 0.5752], ["N", 0.8305, 0.5001, 0.5723], ["N", 0.9974, 0.8332, 0.5727], ["N", 0.9989, 0.3339, 0.5727], ["Ga", 0.1651, 0.6635, 0.5321], ["Ga", 0.3328, 0.0003, 0.5305], ["Ga", 0.1677, 0.1681, 0.5316], ["Ga", 0.334, 0.4997, 0.5329], ["Ga", 0.5003, 0.8316, 0.532], ["Ga", 0.4987, 0.334, 0.532], ["Ga", 0.6673, 0.666, 0.5329], ["Ga", 0.8323, 0.0002, 0.5317], ["Ga", 0.669, 0.167, 0.5318], ["Ga", 0.8347, 0.5019, 0.5319], ["Ga", 0.9977, 0.833, 0.5316], ["Ga", 0.0001, 0.3337, 0.5326], ["N", 0.0, 0.5, 0.5186], ["N", 0.1667, 0.8333, 0.5186], ["N", 0.0, 0.0, 0.5186], ["N", 0.1667, 0.3333, 0.5186], ["N", 0.3333, 0.6667, 0.5186], ["N", 0.3333, 0.1667, 0.5186], ["N", 0.5, 0.5, 0.5186], ["N", 0.6667, 0.8333, 0.5186], ["N", 0.5, 0.0, 0.5186], ["N", 0.6667, 0.3333, 0.5186], ["N", 0.8333, 0.6667, 0.5186], ["N", 0.8333, 0.1667, 0.5186], ["Ga", 0.0, 0.5, 0.4777], ["Ga", 0.1667, 0.8333, 0.4777], ["Ga", 0.0, 0.0, 0.4777], ["Ga", 0.1667, 0.3333, 0.4777], ["Ga", 0.3333, 0.6667, 0.4777], ["Ga", 0.3333, 0.1667, 0.4777], ["Ga", 0.5, 0.5, 0.4777], ["Ga", 0.6667, 0.8333, 0.4777], ["Ga", 0.5, 0.0, 0.4777], ["Ga", 0.6667, 0.3333, 0.4777], ["Ga", 0.8333, 0.6667, 0.4777], ["Ga", 0.8333, 0.1667, 0.4777], ["N", 0.1667, 0.6667, 0.4643], ["N", 0.3333, 1.0, 0.4643], ["N", 0.1667, 0.1667, 0.4643], ["N", 0.3333, 0.5, 0.4643], ["N", 0.5, 0.8333, 0.4643], ["N", 0.5, 0.3333, 0.4643], ["N", 0.6667, 0.6667, 0.4643], ["N", 0.8333, 1.0, 0.4643], ["N", 0.6667, 0.1667, 0.4643], ["N", 0.8333, 0.5, 0.4643], ["N", 0.0, 0.8333, 0.4643], ["N", 1.0, 0.3333, 0.4643], ["Ga", 0.1667, 0.6667, 0.4234], ["Ga", 0.3333, 1.0, 0.4234], ["Ga", 0.1667, 0.1667, 0.4234], ["Ga", 0.3333, 0.5, 0.4234], ["Ga", 0.5, 0.8333, 0.4234], ["Ga", 0.5, 0.3333, 0.4234], ["Ga", 0.6667, 0.6667, 0.4234], ["Ga", 0.8333, 1.0, 0.4234], ["Ga", 0.6667, 0.1667, 0.4234], ["Ga", 0.8333, 0.5, 0.4234], ["Ga", 0.0, 0.8333, 0.4234], ["Ga", 1.0, 0.3333, 0.4234], ["N", 0.0, 0.5, 0.4101], ["N", 0.1667, 0.8333, 0.4101], ["N", 0.0, 0.0, 0.4101], ["N", 0.1667, 0.3333, 0.4101], ["N", 0.3333, 0.6667, 0.4101], ["N", 0.3333, 0.1667, 0.4101], ["N", 0.5, 0.5, 0.4101], ["N", 0.6667, 0.8333, 0.4101], ["N", 0.5, 0.0, 0.4101], ["N", 0.6667, 0.3333, 0.4101], ["N", 0.8333, 0.6667, 0.4101], ["N", 0.8333, 0.1667, 0.4101], ["Ga", 0.0, 0.5, 0.3692], ["Ga", 0.1667, 0.8333, 0.3692], ["Ga", 0.0, 0.0, 0.3692], ["Ga", 0.1667, 0.3333, 0.3692], ["Ga", 0.3333, 0.6667, 0.3692], ["Ga", 0.3333, 0.1667, 0.3692], ["Ga", 0.5, 0.5, 0.3692], ["Ga", 0.6667, 0.8333, 0.3692], ["Ga", 0.5, 0.0, 0.3692], ["Ga", 0.6667, 0.3333, 0.3692], ["Ga", 0.8333, 0.6667, 0.3692], ["Ga", 0.8333, 0.1667, 0.3692], ["N", 0.1667, 0.6667, 0.3558], ["N", 0.3333, 1.0, 0.3558], ["N", 0.1667, 0.1667, 0.3558], ["N", 0.3333, 0.5, 0.3558], ["N", 0.5, 0.8333, 0.3558], ["N", 0.5, 0.3333, 0.3558], ["N", 0.6667, 0.6667, 0.3558], ["N", 0.8333, 1.0, 0.3558], ["N", 0.6667, 0.1667, 0.3558], ["N", 0.8333, 0.5, 0.3558], ["N", 0.0, 0.8333, 0.3558], ["N", 1.0, 0.3333, 0.3558], ["H", 0.3333, 1.0, 0.3345], ["H", 0.1667, 0.1667, 0.3345], ["H", 0.3333, 0.5, 0.3345], ["H", 0.5, 0.8333, 0.3345], ["H", 0.6667, 0.6667, 0.3345], ["H", 0.6667, 0.1667, 0.3345], ["H", 0.8333, 0.5, 0.3345], ["H", 0.0, 0.8333, 0.3345], ["H", 1.0, 0.3333, 0.3345], ["Ga", 0.9956, 0.5015, 0.9974], ["Ga", 0.1607, 0.8311, 0.0], ["Ga", 0.0034, 0.0109, 0.9981], ["Ga", 0.1601, 0.3292, 0.0011], ["Ga", 0.3283, 0.6638, 0.0026], ["Ga", 0.3418, 0.1677, 0.9978], ["Ga", 0.4972, 0.4974, 0.0035], ["Ga", 0.6616, 0.8302, 0.0035], ["Ga", 0.5084, 0.0016, 0.9994], ["Ga", 0.6719, 0.338, 0.998], ["Ga", 0.8327, 0.6693, 0.0017], ["Ga", 0.8472, 0.1692, 0.9998], ["N", 0.1614, 0.6653, 0.0131], ["N", 0.3367, 0.9978, 0.0115], ["N", 0.1754, 0.1688, 0.013], ["N", 0.3306, 0.496, 0.0148], ["N", 0.4962, 0.8311, 0.0145], ["N", 0.5044, 0.3339, 0.013], ["N", 0.6619, 0.665, 0.0152], ["N", 0.83, 0.9956, 0.0136], ["N", 0.6757, 0.1714, 0.0121], ["N", 0.8345, 0.504, 0.0136], ["N", 0.9975, 0.8401, 0.0136], ["N", 0.0018, 0.3412, 0.0141], ["Ga", 0.1643, 0.6657, 0.0539], ["Ga", 0.3338, 0.9996, 0.0532], ["Ga", 0.1683, 0.1667, 0.0537], ["Ga", 0.3326, 0.499, 0.055], ["Ga", 0.4992, 0.8334, 0.0549], ["Ga", 0.5008, 0.3325, 0.054], ["Ga", 0.6665, 0.6664, 0.0554], ["Ga", 0.834, 0.0, 0.0544], ["Ga", 0.6686, 0.1681, 0.0533], ["Ga", 0.8338, 0.5, 0.0538], ["Ga", 0.9995, 0.8348, 0.0539], ["Ga", 0.0002, 0.3352, 0.0543], ["N", 0.0, 0.5, 0.0676], ["N", 0.1667, 0.8333, 0.0676], ["N", 0.0, 0.0, 0.0676], ["N", 0.1667, 0.3333, 0.0676], ["N", 0.3333, 0.6667, 0.0676], ["N", 0.3333, 0.1667, 0.0676], ["N", 0.5, 0.5, 0.0676], ["N", 0.6667, 0.8333, 0.0676], ["N", 0.5, 0.0, 0.0676], ["N", 0.6667, 0.3333, 0.0676], ["N", 0.8333, 0.6667, 0.0676], ["N", 0.8333, 0.1667, 0.0676], ["Ga", 0.0, 0.5, 0.1085], ["Ga", 0.1667, 0.8333, 0.1085], ["Ga", 0.0, 0.0, 0.1085], ["Ga", 0.1667, 0.3333, 0.1085], ["Ga", 0.3333, 0.6667, 0.1085], ["Ga", 0.3333, 0.1667, 0.1085], ["Ga", 0.5, 0.5, 0.1085], ["Ga", 0.6667, 0.8333, 0.1085], ["Ga", 0.5, 0.0, 0.1085], ["Ga", 0.6667, 0.3333, 0.1085], ["Ga", 0.8333, 0.6667, 0.1085], ["Ga", 0.8333, 0.1667, 0.1085], ["N", 0.1667, 0.6667, 0.1219], ["N", 0.3333, 1.0, 0.1219], ["N", 0.1667, 0.1667, 0.1219], ["N", 0.3333, 0.5, 0.1219], ["N", 0.5, 0.8333, 0.1219], ["N", 0.5, 0.3333, 0.1219], ["N", 0.6667, 0.6667, 0.1219], ["N", 0.8333, 1.0, 0.1219], ["N", 0.6667, 0.1667, 0.1219], ["N", 0.8333, 0.5, 0.1219], ["N", 0.0, 0.8333, 0.1219], ["N", 1.0, 0.3333, 0.1219], ["Ga", 0.1667, 0.6667, 0.1628], ["Ga", 0.3333, 1.0, 0.1628], ["Ga", 0.1667, 0.1667, 0.1628], ["Ga", 0.3333, 0.5, 0.1628], ["Ga", 0.5, 0.8333, 0.1628], ["Ga", 0.5, 0.3333, 0.1628], ["Ga", 0.6667, 0.6667, 0.1628], ["Ga", 0.8333, 1.0, 0.1628], ["Ga", 0.6667, 0.1667, 0.1628], ["Ga", 0.8333, 0.5, 0.1628], ["Ga", 0.0, 0.8333, 0.1628], ["Ga", 1.0, 0.3333, 0.1628], ["N", 0.0, 0.5, 0.1762], ["N", 0.1667, 0.8333, 0.1762], ["N", 0.0, 0.0, 0.1762], ["N", 0.1667, 0.3333, 0.1762], ["N", 0.3333, 0.6667, 0.1762], ["N", 0.3333, 0.1667, 0.1762], ["N", 0.5, 0.5, 0.1762], ["N", 0.6667, 0.8333, 0.1762], ["N", 0.5, 0.0, 0.1762], ["N", 0.6667, 0.3333, 0.1762], ["N", 0.8333, 0.6667, 0.1762], ["N", 0.8333, 0.1667, 0.1762], ["Ga", 0.0, 0.5, 0.2171], ["Ga", 0.1667, 0.8333, 0.2171], ["Ga", 0.0, 0.0, 0.2171], ["Ga", 0.1667, 0.3333, 0.2171], ["Ga", 0.3333, 0.6667, 0.2171], ["Ga", 0.3333, 0.1667, 0.2171], ["Ga", 0.5, 0.5, 0.2171], ["Ga", 0.6667, 0.8333, 0.2171], ["Ga", 0.5, 0.0, 0.2171], ["Ga", 0.6667, 0.3333, 0.2171], ["Ga", 0.8333, 0.6667, 0.2171], ["Ga", 0.8333, 0.1667, 0.2171], ["N", 0.1667, 0.6667, 0.2304], ["N", 0.3333, 1.0, 0.2304], ["N", 0.1667, 0.1667, 0.2304], ["N", 0.3333, 0.5, 0.2304], ["N", 0.5, 0.8333, 0.2304], ["N", 0.5, 0.3333, 0.2304], ["N", 0.6667, 0.6667, 0.2304], ["N", 0.8333, 1.0, 0.2304], ["N", 0.6667, 0.1667, 0.2304], ["N", 0.8333, 0.5, 0.2304], ["N", 0.0, 0.8333, 0.2304], ["N", 1.0, 0.3333, 0.2304], ["H", 0.3333, 1.0, 0.2517], ["H", 0.1667, 0.1667, 0.2517], ["H", 0.3333, 0.5, 0.2517], ["H", 0.5, 0.8333, 0.2517], ["H", 0.6667, 0.6667, 0.2517], ["H", 0.6667, 0.1667, 0.2517], ["H", 0.8333, 0.5, 0.2517], ["H", 0.0, 0.8333, 0.2517], ["H", 1.0, 0.3333, 0.2517], ["O", 0.5054, 0.6893, 0.8768], ["Si", 0.3017, 0.5435, 0.6878], ["Si", 0.501, 0.2372, 0.6857], ["O", 0.3199, 0.681, 0.6239], ["Si", 0.9366, 0.587, 0.6446], ["Si", 0.3352, 0.1495, 0.9295], ["O", 0.1386, 0.4284, 0.6854], ["O", 0.5601, 0.7636, 0.7458], ["O", 0.7959, 0.8829, 0.8768], ["Si", 0.8475, 0.1507, 0.9124], ["Ti", 0.9173, 0.1222, 0.848], ["O", 0.8973, 0.7068, 0.7192], ["O", 0.8018, 0.249, 0.9279], ["O", 0.0139, 0.0451, 0.6192], ["O", 0.2425, 0.9802, 0.9256], ["O", 0.3512, 0.3687, 0.8663], ["O", 0.6673, 0.9563, 0.6666], ["O", 0.5582, 0.3942, 0.673], ["O", 0.4928, 0.5291, 0.9613], ["Si", 0.82, 0.393, 0.9411], ["Si", 0.0947, 0.1864, 0.9457], ["O", 0.4833, 0.813, 0.9227], ["Si", 0.2773, 0.5272, 0.8015], ["Si", 0.0271, 0.9849, 0.6697], ["O", 0.1002, 0.7941, 0.964], ["O", 0.5232, 0.4957, 0.7446], ["O", 0.7261, 0.4411, 0.7276], ["O", 0.247, 0.3808, 0.8159], ["O", 0.7451, 0.7936, 0.7811], ["O", 0.6764, 0.161, 0.8159], ["Ti", 0.8271, 0.3295, 0.8247], ["O", 0.9625, 0.2134, 0.7296], ["O", 0.69, 0.7093, 0.8319], ["O", 0.0054, 0.1929, 0.9197], ["Si", 0.4027, 0.6863, 0.9011], ["O", 0.6279, 0.416, 0.8704], ["Si", 0.8262, 0.0596, 0.7324], ["O", 0.3205, 0.6329, 0.9653], ["O", 0.5778, 0.997, 0.9647], ["O", 0.1395, 0.5285, 0.7902], ["Si", 0.7057, 0.8363, 0.6558], ["O", 0.8633, 0.8791, 0.6644], ["O", 0.069, 0.9618, 0.701], ["O", 0.4365, 0.203, 0.9024], ["Si", 0.2706, 0.7382, 0.6497], ["O", 0.6661, 0.6641, 0.9176], ["O", 0.0959, 0.7427, 0.7831], ["Si", 0.6551, 0.865, 0.7709], ["O", 0.8576, 0.6495, 0.8733], ["O", 0.1256, 0.9474, 0.6501], ["O", 0.3232, 0.694, 0.6775], ["O", 0.4837, 0.2381, 0.7791], ["O", 0.5646, 0.8809, 0.7954], ["O", 0.6213, 0.675, 0.6678], ["O", 0.9705, 0.8373, 0.9196], ["Ti", 0.5594, 0.3541, 0.7468], ["Si", 0.3868, 0.1209, 0.8028], ["O", 0.9843, 0.166, 0.9732], ["Si", 0.3354, 0.5128, 0.9505], ["O", 0.9666, 0.8447, 0.81], ["O", 0.2225, 0.0297, 0.7935], ["O", 0.8186, 0.4774, 0.9128], ["Si", 0.0189, 0.1783, 0.6348], ["Si", 0.2144, 0.3407, 0.849], ["O", 0.8807, 0.6714, 0.6254], ["O", 0.2805, 0.7057, 0.8871], ["O", 0.1513, 0.3231, 0.6237], ["Si", 0.609, 0.9084, 0.943], ["O", 0.8466, 0.4049, 0.8595], ["O", 0.8496, 0.2397, 0.679], ["O", 0.8352, 0.1483, 0.8786], ["Si", 0.8126, 0.824, 0.8118], ["O", 0.3937, 0.1804, 0.9612], ["Si", 0.7899, 0.4832, 0.8797], ["O", 0.3735, 0.4768, 0.6689], ["Si", 0.863, 0.5518, 0.7095], ["Si", 0.0521, 0.6023, 0.801], ["O", 0.9211, 0.4591, 0.6247], ["Si", 0.0843, 0.8838, 0.7855], ["Ti", 0.2149, 0.6201, 0.8538], ["O", 0.8719, 0.1703, 0.6258], ["O", 0.2295, 0.2104, 0.9265], ["Ti", 0.6387, 0.8133, 0.854], ["O", 0.9613, 0.4671, 0.9599], ["O", 0.0977, 0.1752, 0.8529], ["O", 0.0912, 0.6468, 0.8339], ["O", 0.6758, 0.8282, 0.623], ["O", 0.3483, 0.1289, 0.674], ["O", 0.3495, 0.5595, 0.7201], ["O", 0.5328, 0.4906, 0.625], ["Si", 0.5257, 0.5109, 0.6583], ["O", 0.7795, 0.6556, 0.9652], ["O", 0.4194, 0.9937, 0.8078], ["Ti", 0.8269, 0.7603, 0.8961], ["O", 0.0704, 0.0198, 0.9591], ["O", 0.3413, 0.6439, 0.8267], ["O", 0.4082, 0.1932, 0.8337], ["O", 0.0468, 0.1422, 0.6666], ["O", 0.1569, 0.4395, 0.862], ["O", 0.3787, 0.5603, 0.7758], ["Ti", 0.4507, 0.2816, 0.8679], ["Si", 0.9594, 0.8722, 0.7254], ["O", 0.3412, 0.9082, 0.6456], ["O", 0.1044, 0.6805, 0.6503], ["O", 0.2125, 0.3583, 0.9616], ["O", 0.5916, 0.1606, 0.6781], ["O", 0.9474, 0.2665, 0.8256], ["O", 0.5698, 0.933, 0.8469], ["O", 0.6871, 0.3558, 0.9605], ["O", 0.7479, 0.9951, 0.925], ["O", 0.361, 0.1262, 0.6208], ["O", 0.8883, 0.4778, 0.8002], ["Si", 0.5601, 0.9941, 0.8166], ["O", 0.6966, 0.0564, 0.7155], ["Si", 0.0961, 0.8993, 0.9419], ["Si", 0.6971, 0.0988, 0.6831], ["Si", 0.4545, 0.5954, 0.7459], ["O", 0.0323, 0.909, 0.7557], ["O", 0.6463, 0.8002, 0.9623], ["O", 0.8216, 0.9666, 0.825], ["Ti", 0.9803, 0.3471, 0.7044], ["Si", 0.293, 0.0265, 0.6477], ["O", 0.9728, 0.4994, 0.7175], ["Si", 0.6533, 0.6578, 0.9506], ["O", 0.8478, 0.9284, 0.724], ["O", 0.8576, 0.5459, 0.6749], ["O", 0.7665, 0.0262, 0.7637], ["O", 0.4713, 0.2353, 0.7191], ["O", 0.3439, 0.5371, 0.9175]]}, "definitions": "The barrier for holes is the channel's valence edge less the insulator's, and that for electrons is the insulator's conduction edge less the channel's. By our own rule, the glass's valence edge passes over one filled level for every 20 anions, which in oxides usually puts it 0.2 to 0.7 eV under the highest, and with nitrogen can put it further. Its conduction edge passes over up to as many empty levels that are spread over fewer than ten atoms.", "run_times": ["r²SCAN and HSE06 on the channel's crystal (4 atoms): 11 s on 16 vCPUs (Intel Xeon).", "melt, quench and vibrations of the glass with PET-MAD, 6 runs (120 atoms): 1,881 to 2,859 s each on 4 vCPUs (AMD EPYC).", "r²SCAN relaxation of the glass in the DFT code, 6 runs (120 atoms): 203 to 392 s each on 16 vCPUs (AMD EPYC).", "levels of the glass in the DFT code, once with HSE06 and twice with dielectric-dependent PBE0, 6 runs (120 atoms): 291 to 526 s each on 16 vCPUs (AMD EPYC, Intel Xeon).", "melt and quench of the insulator on the channel with PET-MAD, 10 runs (297 atoms): 1,023 to 2,937 s each on 16 vCPUs (AMD EPYC, Intel Xeon).", "r²SCAN relaxation of the stack in the DFT code, 10 runs (387 atoms): 346 to 816 s each on 16 vCPUs (AMD EPYC, Intel Xeon)."]}